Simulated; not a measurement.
{"formula": "ZrCo", "space_group": "Pm-3m", "property": "thermal expansion", "method": {"name": "the quasi-harmonic approximation to first order (Grüneisen's relation), by finite displacements in r²SCAN", "program": "The DFT code for the forces and stresses, with our own scripts for the phonons and their sums", "known_error": "In our test of r²SCAN on 24 metals, mostly elements, the mean coefficient near 300 K was typically 10% from the measured one, and nine in ten were within 27%."}, "notes": ["The phonons are frozen waves at 12 special wavevectors, in supercells of up to 12 atoms, with the crystal pulled and pushed by up to 0.8%.", "The modes and the stiffness are kept as at 0 K, so above 300 K a real crystal's coefficient usually rises further than these do.", "The full quasi-harmonic approximation, which lets the crystal soften as it swells and here, as a simplification, takes each frequency as a straight line in the strain, is no surer than the first order.", "The listed modes are at the volume of 0 K, and their Grüneisen parameters are for pressure from all sides. A single mode's is less sure than a group's, above all at a low frequency.", "Left out are defects, melting and other changes of phase, and any anharmonicity beyond the modes' shift with strain.", "The spins are held in their order of 0 K at every temperature, so the change of volume as that order is lost, as in Invar, is left out too, as is their heat capacity.", "In our test of r²SCAN on magnetic metals, the mean coefficient was 1% too high for Fe, 18% too high for Co, 19% too low for Ni (against values from memory), and 2.4 times the measured one for Cr, which is near its Néel point.", "A mean coefficient is over the directions, and at one temperature unless a range is named. The bulk moduli are Reuss's bound. Those at 0 and 300 K are the static lattice's at those temperatures' volumes, so they have only the softening that comes from swelling. The modes are grouped by frequency, and their Grüneisen parameters are weighted by heat capacity. Those, the thermal pressures and any compliances are at the volume of 0 K with zero-point motion, and the mean coefficient is the thermal pressure over three times the modulus there.", "Wavevectors q are in the reciprocal axes of the conventional cell.", "The remaining notes are on the crystal's structure and ground state.", "r²SCAN can give a metal moments that are too large, or that the real one lacks, and can choose the wrong order."], "structure": {"cell": {"a": 3.209}, "sites": [["Zr", "1a", 0, 0, 0], ["Co", "1b", 0.5, 0.5, 0.5]], "relaxed_in": "r²SCAN", "starting_structure": "a measured one from the Crystallography Open Database"}, "values": {"mean_linear_expansion_at_300_K_1e-6_per_K": 7.5, "mean_linear_expansion_by_temperature_1e-6_per_K": {"100 K": 4.9, "200 K": 7.0, "300 K": 7.5, "400 K": 7.7, "500 K": 7.8, "700 K": 7.8, "1000 K": 7.8, "1300 K": 7.8}, "mean_linear_expansion_from_300_to_1000_K_1e-6_per_K": 7.8, "fully_quasi_harmonic_expansion_at_300_K_1e-6_per_K": 7.7, "mean_gruneisen_parameter_at_300_K": 1.23, "mean_frequency_by_third_of_the_modes_cm-1": {"lowest": 113, "middle": 168, "highest": 202}, "gruneisen_parameter_by_third_of_the_modes": {"lowest": 0.8, "middle": 1.4, "highest": 1.6}, "part_of_mean_expansion_by_third_of_the_modes_1e-6_per_K": {"lowest": 1.6, "middle": 2.7, "highest": 3.2}, "thermal_pressure_at_300_K_MPa_per_K": 3.0, "zero_point_swelling_percent_of_volume": 0.3, "volume_at_300_K_Å3_per_atom": 16.65, "density_at_300_K_g_per_cm3": 7.49, "static_bulk_modulus_GPa": 133, "bulk_modulus_at_0_K_GPa": 132, "bulk_modulus_at_300_K_GPa": 130, "heat_capacity_at_constant_pressure_at_300_K_J_per_K_mol_atoms": 24.3, "specific_heat_at_300_K_J_per_g_K": 0.323, "electrons_part_of_heat_capacity_J_per_K_mol_atoms": 0.4, "calculated_wavevectors": [{"at": "q = (1/6, 0, 0)", "percent_of_zone": 3.7, "modes_as_cm-1_and_gruneisen_parameter": [[49, 0.6], [49, 0.6], [91, 1.2], [189, 1.81], [189, 1.81], [196, 1.52]]}, {"at": "X", "percent_of_zone": 1.9, "modes_as_cm-1_and_gruneisen_parameter": [[109, 1.1], [109, 1.1], [173, 1.43], [173, 1.43], [173, 0.96], [237, 1.29]]}, {"at": "q = (1/6, 1/6, 0)", "percent_of_zone": 7.4, "modes_as_cm-1_and_gruneisen_parameter": [[67, 0.7], [73, 0.3], [124, 1.3], [185, 1.76], [187, 0.91], [195, 1.89]]}, {"at": "q = (1/3, 1/6, 0)", "percent_of_zone": 14.8, "modes_as_cm-1_and_gruneisen_parameter": [[96, 1.0], [105, 0.3], [168, 1.4], [177, 1.28], [178, 1.58], [215, 1.41]]}, {"at": "q = (1/2, 1/6, 0)", "percent_of_zone": 7.4, "modes_as_cm-1_and_gruneisen_parameter": [[110, 1.2], [124, 0.4], [163, 1.3], [173, 1.44], [177, 1.55], [233, 1.44]]}, {"at": "q = (1/2, 1/3, 0)", "percent_of_zone": 7.4, "modes_as_cm-1_and_gruneisen_parameter": [[108, 1.6], [130, 0.5], [139, 0.9], [175, 1.52], [200, 1.93], [222, 1.74]]}, {"at": "M", "percent_of_zone": 1.9, "modes_as_cm-1_and_gruneisen_parameter": [[108, 1.7], [129, 0.8], [129, 0.8], [176, 1.54], [215, 1.96], [215, 1.96]]}, {"at": "q = (1/3, 1/6, 1/6)", "percent_of_zone": 14.8, "modes_as_cm-1_and_gruneisen_parameter": [[109, 0.4], [118, 0.8], [169, 1.2], [174, 1.54], [182, 1.64], [211, 1.57]]}, {"at": "q = (1/3, 1/3, 1/6)", "percent_of_zone": 14.8, "modes_as_cm-1_and_gruneisen_parameter": [[125, 0.9], [131, 0.7], [161, 1.0], [176, 1.62], [201, 1.6], [202, 1.93]]}, {"at": "q = (1/2, 1/3, 1/6)", "percent_of_zone": 14.8, "modes_as_cm-1_and_gruneisen_parameter": [[124, 0.7], [145, 1.1], [147, 1.0], [174, 1.5], [197, 1.88], [218, 1.72]]}, {"at": "q = (1/2, 1/3, 1/3)", "percent_of_zone": 7.4, "modes_as_cm-1_and_gruneisen_parameter": [[146, 1.0], [159, 1.3], [170, 1.52], [184, 1.27], [191, 1.85], [212, 1.67]]}, {"at": "q = (1/2, 1/2, 1/3)", "percent_of_zone": 3.7, "modes_as_cm-1_and_gruneisen_parameter": [[156, 1.4], [156, 1.4], [172, 1.57], [181, 1.35], [208, 1.61], [208, 1.61]]}]}, "measured": ["Measured: bulk modulus 140 GPa (polycrystal, 296 K, ultrasonic).", "Measured: density 7.7 g/cm³.", "Measured: volume 16.29 Å³/atom (diffraction).", "Measured: volume 16.09 Å³/atom (diffraction)."], "ground_state": {"method": "r²SCAN", "program": "dft", "energy_above_hull_meV_per_atom": 0, "magnetic_order": "ferromagnetic"}, "notes_on_the_results": {"notes": ["As a check, a set that samples the zone more coarsely (4 special wavevectors, in supercells of up to 16 atoms) gives a mean coefficient of 7.5 × 10⁻⁶/K and a mean Grüneisen parameter of 1.23, both at 300 K. Both sets were chosen by the learned potential PET-OMat, which gives 4.9 × 10⁻⁶/K for the mean coefficient at 300 K, on a structure that the potential relaxed and DFT didn't.", "In the coarser set of wavevectors, the Grüneisen parameters of the groups of modes differ by up to 0.01, and their mean frequencies by up to 1%.", "No mode at these wavevectors has a negative Grüneisen parameter.", "In DFT the crystal has no imaginary mode at the wavevectors that were calculated for these numbers, near the volume that zero-point motion gives it. The electrons are smeared by 0.25 eV, which can hide an instability that comes from states near the Fermi level. The crystal is stable throughout the zone in the learned potential PET-OMat, on a structure that the potential relaxed and DFT didn't.", "A separate calculation of its harmonic spectrum, by frozen waves, found no imaginary mode at its own wavevectors."]}, "run_times": {"this_property": ["The learned potential PET-OMat, relaxation, and quasi-harmonic phonons in supercells (2-atom unit cell): 31 s on 4 vCPUs (AMD EPYC).", "r²SCAN single point, 10 runs (spin-polarised): from 11 s (2 atoms, 6,912 k-points) to 36 s (4 atoms, 384 k-points) on 4 vCPUs (Intel Xeon), summing to 3.2 min.", "r²SCAN single point, 44 runs (spin-polarised): from 29 s (12 atoms, 144 k-points) to 2.9 min (16 atoms, 120 k-points) on 16 vCPUs (Intel Xeon), summing to 45 min.", "Together these used 12 vCPU-hours."]}}